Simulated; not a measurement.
{"material": "amorphous Cu₅₁La₄₉", "family": "amorphous metals", "design": {"base": "Cu", "second": "La", "second_percent": 49, "third": null, "third_percent": 0, "fourth": null, "fourth_percent": 0}, "nominal_atomic_percent": {"Cu": 51.0, "La": 49.0}, "method": "One cell of this glass, which learned potentials quenched from the melt and DFT then relaxed. One cell's values scatter about the glass's. So fast a quench leaves more disorder than a real glass has, and the composition may really crystallise or unmix. VASP then calculated the cells in r²SCAN at one k-point, without spin. A cell counts as relaxed if no force is over 0.15 eV/Å. For the moduli, our DFT code relaxed the atoms of this cell further, to a tolerance of 0.01 eV/Å, in r²SCAN at one k-point, at VASP's volume and with spin treated as in VASP. Atoms moved by up to 0.91 Å, so the moduli are of a slightly different structure from the other values'. Our DFT code then relaxed the atoms again under each of six strains, at ±1%. A cell gives no moduli if an atom then moves by over 0.15 Å. One k-point is coarse for a metal, so a finer mesh could move the moduli either way. The moduli are Voigt's averages, an upper bound. Neighbours are counted within the mean of their solid-angle shells, and their means are over the atoms. The mean bond length averages each kind of bond's median. The formation energy is from the elements' crystals and molecules, whose runs had their own cutoff and k-meshes, with no correction.", "check_against_measurements": {"summary": "Against measurements on amorphous metals, this method's mean error, and its root-mean-square error in a change, were: density 3% high and 9% (31 cases); Young's modulus 9% low and 17% (58 cases, and 2 with no value). Over amorphous materials of all sorts, they were 1% high and 2% for 50 bond lengths, and 1% high and 13% for 53 coordination numbers. No formation energy or thermal conductivity was compared. Magnetisations were compared almost only for alloys rich in Fe, Co and Ni. The spins start parallel, so a dilute alloy can keep a moment here and really be no ferromagnet, as Co₄₅Y₅₅ did, with 0.12 T. Moduli for which DFT relaxed the atoms under strain, as here, weren't compared with measurements. In those that were, a learned potential proposed how the atoms shift, which relaxes them less fully, and so gives stiffer values. So this record's method is probably further below measured moduli, on average, than that comparison shows.", "properties": {"density": {"bar": "missed, with an error in a change of 9%, against a bar of 5.5% and 80% for predicting no change", "least_change_taken_as_resolved": "10%"}, "Young's modulus": {"bar": "unchecked", "least_change_taken_as_resolved": "22%"}}}, "atoms_in_the_cell": {"Cu": 51, "La": 49}, "density_g_per_cm3": 6.924, "youngs_modulus_gpa": 29.426, "mean_coordination": 11.5, "mean_bond_length_angstrom": 3.207, "formation_energy_ev_per_atom": -0.082, "bulk_modulus_gpa": 43.578, "shear_modulus_gpa": 10.604, "failures": [], "structure_from_the_learned_potential": {"cubic_cell_side_angstrom": 13.468, "positions_angstrom": {"Cu": [[11.944, 0.977, 12.673], [6.06, 10.775, 9.864], [8.134, 1.688, 6.361], [10.377, 4.838, 6.681], [10.736, 7.636, 7.246], [3.167, 7.851, 6.918], [11.91, 6.593, 3.121], [1.468, 11.654, 8.119], [10.592, 1.405, 1.409], [7.944, 4.402, 6.36], [11.568, 4.527, 4.477], [9.504, 10.405, 1.44], [13.204, 6.492, 0.748], [10.069, 0.428, 10.593], [5.065, 9.81, 12.464], [9.779, 0.239, 4.89], [11.968, 1.575, 3.587], [4.084, 11.978, 13.429], [11.772, 9.159, 2.622], [8.008, 12.317, 10.341], [2.17, 7.105, 0.502], [11.552, 5.706, 12.316], [6.123, 12.103, 11.964], [0.574, 3.836, 8.223], [3.892, 8.147, 4.468], [1.603, 11.931, 0.278], [13.158, 3.389, 12.251], [11.94, 8.393, 5.043], [12.995, 13.196, 7.733], [6.436, 5.256, 8.488], [6.843, 4.895, 4.173], [8.863, 13.37, 2.641], [4.977, 10.395, 4.11], [8.113, 1.878, 0.962], [7.015, 9.627, 5.353], [11.793, 12.63, 5.496], [2.704, 5.944, 5.417], [2.856, 8.484, 11.967], [12.817, 10.606, 4.375], [10.826, 10.346, 12.718], [10.136, 11.135, 10.267], [7.606, 1.186, 11.273], [3.274, 2.405, 1.989], [2.026, 3.494, 6.225], [1.029, 10.962, 2.582], [8.729, 6.252, 7.963], [5.119, 3.802, 0.591], [7.091, 3.397, 12.422], [1.664, 3.475, 10.456], [3.176, 2.0, 4.503], [4.061, 0.01, 5.87]], "La": [[1.003, 13.429, 5.12], [2.349, 1.131, 8.133], [9.421, 6.693, 4.738], [0.886, 6.168, 11.296], [5.99, 1.936, 3.163], [9.969, 3.036, 12.228], [5.279, 2.955, 6.389], [13.341, 6.237, 6.521], [9.703, 10.512, 4.447], [5.948, 6.912, 6.198], [12.79, 12.072, 10.917], [9.144, 2.793, 3.876], [0.966, 7.688, 3.234], [5.334, 1.129, 13.285], [11.612, 5.393, 9.312], [4.944, 7.957, 9.724], [6.749, 8.336, 2.704], [2.104, 0.974, 12.01], [3.135, 5.223, 8.358], [11.866, 12.234, 2.102], [0.452, 1.132, 1.287], [0.144, 9.405, 13.365], [4.169, 5.356, 3.029], [4.894, 3.61, 10.566], [6.85, 12.689, 5.261], [5.082, 6.675, 12.895], [0.93, 3.777, 3.707], [5.795, 0.192, 9.11], [8.286, 9.45, 8.123], [11.195, 8.377, 10.379], [10.267, 7.672, 0.68], [11.717, 4.121, 1.479], [12.194, 10.362, 7.403], [8.239, 6.097, 10.959], [7.898, 9.645, 12.04], [9.269, 12.861, 13.069], [3.118, 11.262, 10.834], [7.726, 4.97, 1.349], [2.218, 4.272, 0.087], [12.61, 1.853, 9.852], [11.892, 2.291, 6.454], [8.554, 3.043, 8.912], [3.377, 12.849, 2.81], [1.95, 10.139, 5.468], [3.492, 9.495, 1.527], [4.535, 10.704, 7.211], [1.325, 8.773, 9.207], [6.678, 11.629, 1.675], [9.713, 12.99, 7.886]]}}, "structure_relaxed_by_dft": {"cubic_cell_side_angstrom": 13.406, "positions_angstrom": {"Cu": [[11.992, 0.886, 12.605], [6.258, 10.744, 9.642], [8.092, 1.637, 6.239], [10.355, 4.838, 6.586], [10.752, 7.508, 7.273], [2.954, 7.999, 6.937], [11.905, 6.655, 3.223], [1.387, 11.655, 8.315], [10.502, 1.652, 1.368], [7.906, 4.379, 6.313], [11.521, 4.523, 4.329], [9.499, 10.578, 1.385], [13.039, 6.956, 1.011], [9.963, 0.487, 10.376], [5.016, 9.567, 12.503], [9.554, 0.123, 4.755], [12.04, 2.03, 3.425], [3.951, 11.822, 13.251], [11.841, 9.182, 2.651], [7.882, 12.394, 10.438], [2.11, 6.82, 0.774], [11.069, 5.968, 12.355], [5.895, 11.85, 11.813], [0.638, 3.579, 7.813], [3.887, 8.283, 4.608], [1.588, 11.92, 0.31], [0.023, 3.031, 12.183], [11.781, 8.427, 5.084], [12.938, 13.108, 7.601], [6.498, 5.263, 8.459], [6.85, 4.836, 4.081], [8.685, 13.353, 2.488], [4.946, 10.391, 4.03], [8.014, 1.947, 0.909], [6.836, 9.393, 5.318], [11.548, 12.525, 5.557], [2.691, 6.075, 5.494], [2.866, 8.029, 11.938], [12.673, 10.653, 4.409], [10.708, 10.375, 12.641], [9.935, 11.09, 10.199], [7.596, 1.376, 11.11], [3.446, 2.417, 2.006], [2.434, 3.708, 6.15], [0.935, 11.086, 2.622], [8.768, 6.11, 7.998], [5.617, 3.63, 0.922], [7.144, 3.456, 12.407], [1.63, 3.379, 10.28], [3.21, 1.998, 4.435], [3.919, 13.354, 5.778]], "La": [[0.761, 0.289, 5.035], [2.383, 1.079, 8.028], [9.314, 6.711, 4.762], [0.624, 6.035, 11.671], [6.118, 1.77, 3.206], [10.136, 3.021, 12.08], [5.273, 2.849, 6.425], [13.271, 6.132, 6.422], [9.456, 10.391, 4.35], [5.7, 6.699, 6.194], [12.624, 11.979, 10.836], [9.151, 2.842, 3.857], [1.03, 7.901, 3.467], [5.268, 1.069, 13.083], [11.677, 5.352, 9.223], [5.124, 7.827, 9.76], [6.647, 8.077, 2.676], [2.192, 0.743, 11.775], [2.933, 5.371, 8.683], [11.709, 12.43, 2.192], [0.619, 1.236, 1.204], [0.087, 9.55, 13.362], [4.166, 5.262, 3.064], [5.077, 3.385, 10.278], [6.684, 12.543, 5.298], [5.264, 6.545, 12.997], [1.049, 3.94, 3.702], [5.588, 0.196, 9.082], [8.257, 9.135, 8.012], [11.096, 8.367, 10.392], [10.052, 7.814, 0.962], [12.01, 4.317, 1.263], [12.044, 10.28, 7.42], [8.177, 6.073, 11.042], [7.83, 9.514, 11.921], [9.238, 12.935, 12.947], [3.104, 10.82, 10.645], [8.222, 4.968, 1.331], [2.805, 4.161, 13.201], [12.51, 1.813, 9.614], [11.528, 2.22, 6.369], [8.511, 2.939, 8.82], [3.376, 12.736, 2.757], [1.956, 10.57, 5.559], [3.412, 9.31, 1.491], [4.59, 10.608, 7.22], [1.163, 8.53, 9.2], [6.638, 11.372, 1.561], [9.303, 12.745, 7.81]]}}, "run_times": ["tight r²SCAN relaxation in our DFT code, 6 runs (100 atoms): 145 to 312 s each on 16 vCPUs (AMD EPYC, Intel Xeon).", "r²SCAN relaxations in our DFT code at a strain of each sign, 20 runs (100 atoms): 118 to 633 s each on 16 vCPUs (AMD EPYC, Intel Xeon)."]}